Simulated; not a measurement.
{"formula": "V3Ru4Ge", "space_group": "R-3m", "property": "electric field gradients and quadrupole couplings", "method": {"name": "r²SCAN", "program": "dft", "known_error": "In our tests on 74 crystals, none a known magnet or with a U, 83 quadrupole couplings lay typically 10% from the measured ones, but small ones can be far off, and in four salts with nearly degenerate d orbitals Fe's Mössbauer splittings were mostly 1.6 to 3 times too large."}, "notes": ["The gradients are for atoms at rest. Vzz is the tensor's principal value of largest size. A coupling is the size of eQVzz/h, for the isotope's tabulated quadrupole moment Q (Stone, IAEA, INDC(NDS)-0833, 2021). A site's number counts its element's sites in the structure's order.", "The gradients are those of the magnetic state, whose order, uneven filling of the orbitals or slight distortion can give a site a gradient or an asymmetry that the structure's symmetry forbids. Where it makes a site's atoms differ, the largest is given. An NQR line leaves out the hyperfine field of that order, which would split it.", "The remaining notes are on the crystal's structure and ground state.", "r²SCAN can give a metal moments that are too large, or that the real one lacks, and can choose the wrong order."], "caution": "Some of these results are doubtful; see the notes after them.", "values": {"sites": {"V1": {"Vzz_1e21_V_per_m2": 0.55, "asymmetry": 0.0, "Vzz_axis": "along c (towards a neighbouring Ru)", "isotope": "51V", "quadrupole_coupling_size_MHz": 0.686, "highest_NQR_line_MHz": 0.147}, "V2": {"Vzz_1e21_V_per_m2": 0.4, "asymmetry": 0.0, "Vzz_axis": "along c (towards a neighbouring Ru)", "isotope": "51V", "quadrupole_coupling_size_MHz": 0.508, "highest_NQR_line_MHz": 0.109}, "Ru1": {"Vzz_1e21_V_per_m2": -0.84, "asymmetry": 0.0, "isotope": "101Ru", "quadrupole_coupling_size_MHz": 9.36, "highest_NQR_line_MHz": 2.81}, "Ru2": {"Vzz_1e21_V_per_m2": 0.42, "asymmetry": 0.0, "isotope": "101Ru", "quadrupole_coupling_size_MHz": 4.65, "highest_NQR_line_MHz": 1.4}, "Ge": {"Vzz_1e21_V_per_m2": -0.13, "asymmetry": 0.0, "isotope": "73Ge", "quadrupole_coupling_size_MHz": 0.623, "highest_NQR_line_MHz": 0.104}}}, "structure": {"cell": {"a": 4.212, "c": 20.867}, "sites": [["V", "3a", 0, 0, 0], ["V", "6c", 0, 0, 0.2531], ["Ru", "6c", 0, 0, 0.1257], ["Ru", "6c", 0, 0, 0.3773], ["Ge", "3b", 0, 0, 0.5]], "relaxed_in": "r²SCAN", "starting_structure": "a guess, made by putting other elements into another crystal's structure, and relaxing or resizing it with learned potentials"}, "ground_state": {"method": "r²SCAN", "program": "dft", "energy_above_hull_meV_per_atom": 2, "magnetic_order": "ferromagnetic"}, "notes_on_the_results": {"notes": ["By Löwdin's projections, V1's d orbitals hold 3.78 electrons, and dxy + dx²−y² − (dxz + dyz)/2 − dz² is +0.06, with z along the axis of Vzz; V2's d orbitals hold 3.80 electrons, and dxy + dx²−y² − (dxz + dyz)/2 − dz² is −0.01, with z along the axis of Vzz. These counts move charge from anions to cations, so they compare only between sites with like neighbours, and to about 0.03 electron. A positive imbalance makes Vzz more positive, but uneven p orbitals, which aren't counted, often outweigh it.", "At Ru1, Ru2 and Ge, a coarser mesh of k-points may change the gradient by up to a quarter, or by 0.04 × 10²¹ V/m² where it is small."]}, "run_times": {"this_property": ["r²SCAN single point with electric field gradients, 2 runs (8 atoms, spin-polarised): 60 s (2,025 k-points) and 91 s (4,000 k-points) on 16 vCPUs (AMD EPYC).", "r²SCAN single point (8 atoms, 864 k-points, spin-polarised): 99 s on 4 vCPUs (AMD EPYC).", "Together these used 47 vCPU-minutes."]}}